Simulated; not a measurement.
{"formula": "AgZrF5", "space_group": "Immm", "property": "phonon spectrum", "method": {"name": "harmonic phonons by finite displacements in r²SCAN", "program": "Our DFT code for the forces and phonopy 4.13 for the interpolation, with our own scripts for the force constants and sums", "known_error": "In our tests of r²SCAN, 11 of 136 crystals with a measured structure had an imaginary mode, and in 7 crystals whose lowest mode was at 20i to 73i cm⁻¹, VASP's lay within 9 cm⁻¹ of it."}, "notes": ["The force constants are from frozen waves at 12 distinct wavevectors, on a superlattice that is at least 16 Å across.", "The LO–TO splitting is from Born charges and ε∞ found by perturbation theory in our DFT code with r²SCAN.", "The optical frequencies at Γ are without the shift of the longitudinal modes.", "The zone's boundary is listed only where a wave doubles the cell.", "The dispersion's lines are in the reciprocal axes of the conventional cell, and run from Γ up to the wave that doubles the primitive cell. A point with * is interpolated, which is least sure for the lowest branches, and can make a real mode imaginary. At ζ = 0 the longitudinal modes have their shift for that direction.", "A negative frequency is an imaginary one.", "Wavevectors q are in the reciprocal axes of the conventional cell.", "The remaining notes are on the crystal's structure and ground state.", "r²SCAN puts Cu's and Ag's filled d levels too high, so such a compound's gap is typically 1 to 2 eV too narrow, and can close."], "caution": "Some of these results are doubtful; see the notes after them.", "values": {"has_imaginary_modes": true, "most_imaginary_frequency_cm-1": -18, "most_imaginary_at": "Γ", "highest_frequency_cm-1": 655, "optical_frequencies_at_gamma_cm-1": [-18, 37, 65, 85, 114, 126, 128, 141, 142, 151, 200, 222, 225, 468, 480, 492, 533, 601], "highest_longitudinal_frequency_at_gamma_cm-1": 655, "frequencies_at_zone_boundary_cm-1": {"q = (1/2, 1/2, 0)": [-17, 38, 38, 46, 52, 84, 87, 95, 123, 149, 176, 201, 212, 224, 238, 314, 478, 519, 520, 533, 636], "q = (0, 0, 1)": [-6, 4, 26, 27, 39, 70, 82, 121, 124, 128, 142, 149, 150, 209, 217, 246, 469, 497, 546, 553, 599], "q = (1/2, 0, 1/2)": [14, 26, 40, 59, 81, 86, 87, 89, 117, 164, 173, 188, 213, 220, 226, 317, 486, 498, 517, 542, 639], "q = (0, 1/2, 1/2)": [26, 38, 49, 53, 63, 71, 87, 115, 116, 121, 125, 133, 176, 205, 224, 228, 468, 492, 493, 599, 633]}, "dispersion_cm-1": {"(ζ, 0, 0)": {"ζ = 0": [-18, 0, 0, 0, 41, 65, 102, 114, 126, 128, 142, 151, 200, 222, 225, 232, 480, 492, 533, 574, 601], "ζ = 1/4*": [-12, 17, 42, 56, 65, 73, 85, 90, 127, 167, 169, 182, 209, 219, 222, 262, 485, 489, 531, 547, 628], "ζ = 1/2": [-9, 22, 34, 42, 59, 84, 87, 94, 126, 164, 178, 200, 215, 221, 224, 319, 486, 498, 519, 533, 637], "ζ = 3/4*": [16, 32, 35, 50, 56, 79, 80, 104, 127, 155, 167, 177, 210, 218, 230, 238, 491, 493, 534, 544, 622], "ζ = 1": [-6, 4, 26, 27, 39, 70, 82, 121, 124, 128, 142, 149, 150, 209, 217, 246, 469, 497, 546, 553, 599]}, "(0, ζ, 0)": {"ζ = 0": [-18, 0, 0, 0, 37, 85, 96, 117, 126, 128, 141, 142, 151, 211, 222, 225, 468, 480, 533, 601, 610], "ζ = 1/4*": [-9, 18, 19, 33, 39, 80, 90, 118, 121, 124, 127, 142, 169, 213, 218, 231, 469, 481, 535, 594, 613], "ζ = 1/2": [5, 28, 37, 49, 62, 63, 74, 116, 120, 123, 126, 142, 176, 214, 216, 238, 469, 481, 542, 582, 611], "ζ = 3/4*": [19, 25, 28, 42, 45, 72, 77, 121, 124, 126, 128, 142, 168, 211, 218, 244, 469, 487, 549, 564, 601], "ζ = 1": [-6, 4, 26, 27, 39, 70, 82, 121, 124, 128, 142, 149, 150, 209, 217, 246, 469, 497, 546, 553, 599]}, "(0, 0, ζ)": {"ζ = 0": [-18, 0, 0, 0, 37, 65, 85, 114, 128, 138, 141, 151, 154, 200, 225, 228, 468, 480, 492, 601, 655], "ζ = 1/4*": [-13, 8, 15, 35, 52, 65, 85, 115, 124, 137, 144, 146, 151, 201, 225, 226, 469, 485, 493, 600, 647], "ζ = 1/2": [-8, 13, 29, 29, 67, 84, 89, 117, 119, 122, 139, 148, 151, 203, 223, 228, 469, 494, 498, 596, 627], "ζ = 3/4*": [-3, 9, 26, 37, 62, 69, 83, 119, 123, 124, 140, 149, 150, 207, 220, 239, 469, 496, 520, 580, 606], "ζ = 1": [-6, 4, 26, 27, 39, 70, 82, 121, 124, 128, 142, 149, 150, 209, 217, 246, 469, 497, 546, 553, 599]}}, "density_of_states": {"bin_width_cm-1": 40, "percent_of_modes": [11, 16, 13, 9, 9, 15, 1, 2, 0, 0, 0, 3, 10, 4, 2, 5, 0], "percent_imaginary": 0.6}, "mean_frequency_cm-1": null, "zero_point_energy_meV_per_atom": null, "vibrational_entropy_J_per_K_mol_atoms": null, "isochoric_heat_capacity_J_per_K_mol_atoms": null}, "structure": {"cell": {"a": 4.164, "b": 6.968, "c": 8.608}, "sites": [["Ag", "2a", 0, 0, 0], ["Zr", "2c", 0.5, 0.5, 0], ["F", "2d", 0.5, 0, 0.5], ["F", "4h", 0, 0.2859, 0.5], ["F", "4i", 0, 0, 0.2701]], "relaxed_in": "r²SCAN", "starting_structure": "a calculated one from the Alexandria database"}, "ground_state": {"method": "r²SCAN", "program": "our DFT code", "energy_above_hull_meV_per_atom": 90, "magnetic_order": "none"}, "notes_on_the_results": {"notes": ["There are imaginary modes at 5 of the 12 wavevectors that were calculated. The lowest calculated mode is 18i cm⁻¹ at Γ. It has 100% of its kinetic energy on F. F moves furthest. So the crystal would probably distort at 0 K, unless zero-point motion prevents it. Heat can make such a structure stable, which harmonic phonons can't show.", "The sums over the modes don't count as values, since they need every mode to be real. With every imaginary mode, which is 0.6% of all, taken as a real one of the same size, the sums over the zone give a mean frequency of 222 cm⁻¹, a zero-point energy of 41.3 meV per atom, and at 298 K an entropy of 35.7 and a heat capacity of 21.8 J/(K·mol of atoms). The lowest gap in the spectrum runs from 319 to 468 cm⁻¹.", "The remaining notes are on the crystal's structure and ground state.", "The crystal's relaxation began in space group C2/c with 14 atoms in the primitive cell, and ended within 0.03 Å of the higher symmetry of space group Immm."]}, "run_times": {"this_property": ["Our DFT code, r²SCAN single point, 11 runs (7 atoms, 192 k-points): 14 to 24 s each on 4 vCPUs (AMD EPYC), summing to 3.5 min.", "Our DFT code, r²SCAN single point, 69 runs: from 9 s (14 atoms, 96 k-points) to 25 s (28 atoms, 48 k-points) on 16 vCPUs (AMD EPYC), summing to 20 min.", "Our DFT code, r²SCAN DFPT permittivity and Born charges with their ground state (7 atoms, 80 k-points, further k-points of its own for the field's response): 27 s on 4 vCPUs (AMD EPYC).", "phonopy, phonon spectrum and thermal properties from given force constants (7 atoms): 3 s on 4 vCPUs (AMD EPYC).", "phonopy, phonon density of states from given force constants (7 atoms): 2 s on 4 vCPUs (AMD EPYC).", "phonopy, phonon dispersion from given force constants (7 atoms): 2 s on 4 vCPUs (AMD EPYC).", "Together these used 5.7 vCPU-hours."]}}